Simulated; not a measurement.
{"formula": "LaAuZn2Ge", "space_group": "Imm2", "property": "relaxed structure and formation energy", "method": {"name": "r²SCAN", "program": "our DFT code", "known_error": "On alloys and other crystals with few anions or none in our tests, it missed measured formation enthalpies by 0.05 eV per atom and volumes by 1.5% on average. Its competing phases and elements may have used any of our builds. Put on one zero, their energies agreed within 0.13 meV per atom in nine of ten, but about one magnetic run in fifty ended in another state."}, "notes": ["A learned potential took the relaxation's first steps, and DFT finished it. No distortion of lower symmetry was looked for, except any that an order of spins or orbitals brings, so the crystal may be unstable against one.", "The values with spin–orbit coupling rest on a further run, with no atom moved. All the others leave it out. In our tests on six compounds, our DFT code and VASP differed by 0.01 eV per atom on average in the coupling's effect on the formation energy.", "The hull is built from a list of measured and predicted phases of these elements, in the same method. Most of those were relaxed by a learned potential and then loosely by DFT, which in a few left the potential's cell as it was.", "In our tests the cohesive energies of 22 transition metals missed by 0.4 eV per atom on average, and a compound carries its elements' errors in proportion.", "The states at the Fermi level are averaged over about 0.1 eV.", "A label such as Zn1 counts that element's sites, in the structure's order.", "The formation energy is relative to double hcp La, fcc Au, hcp Zn and diamond Ge."], "structure": {"cell": {"a": 4.293, "b": 4.339, "c": 10.705}, "sites": [["La", "2a", 0, 0, 0], ["Au", "2b", 0, 0.5, 0.2499], ["Zn", "2a", 0, 0, 0.6187], ["Zn", "2b", 0, 0.5, 0.7476], ["Ge", "2a", 0, 0, 0.3882]], "relaxed_in": "r²SCAN", "before_relaxation": {"source": "a calculated one from the Alexandria database", "space_group": "Imm2", "cell": {"a": 4.306, "b": 4.349, "c": 10.885}, "sites": [["La", "2a", 0, 0, 0], ["Au", "2b", 0, 0.5, 0.252], ["Zn", "2a", 0, 0, 0.619], ["Zn", "2b", 0, 0.5, 0.7504], ["Ge", "2a", 0, 0, 0.3918]]}}, "values": {"formation_energy_eV_per_atom": -0.61, "energy_above_hull_meV_per_atom": 39, "cohesive_energy_eV_per_atom": 3.45, "band_gap_eV": 0.0, "states_at_fermi_level_per_eV_per_atom": 0.33, "unenhanced_sommerfeld_coefficient_mJ_per_K2_per_mol_of_atoms": 0.78, "density_g_per_cm3": 8.98, "volume_Å3_per_atom": 19.94, "magnetic_order": "none", "formation_energy_with_spin_orbit_eV_per_atom": -0.621, "band_gap_with_spin_orbit_eV": 0.0, "states_at_fermi_level_with_spin_orbit_per_eV_per_atom": 0.33, "dimensions_of_bonding": 3, "is_polar": true, "nearest_neighbours_Å": {"Zn–Ge": 2.47, "Au–Zn": 2.57, "Zn–Zn": 2.57, "La–Ge": 3.28}, "neighbours": {"La": "4 Ge at 3.28 Å, 8 Zn (4 at 3.31, 2 at 3.41 and 2 at 3.47 Å) and 4 Au (2 at 3.43 and 2 at 3.44 Å)", "Au": "6 Zn (2 at 2.57 and 4 at 3.05 Å), 2 Ge at 2.63 Å and 4 La (2 at 3.43 and 2 at 3.44 Å) [distorted cuboctahedron]", "Zn1": "1 Ge at 2.47 Å, 2 Au at 2.57 Å, 2 Zn at 2.57 Å and 4 La at 3.31 Å", "Zn2": "2 Zn at 2.57 Å, 2 Ge at 2.62 Å, 4 Au at 3.05 Å and 4 La (2 at 3.41 and 2 at 3.47 Å) [distorted cuboctahedron]", "Ge": "3 Zn (1 at 2.47 and 2 at 2.62 Å), 2 Au at 2.63 Å and 4 La at 3.28 Å"}, "lowest_mixture_of_other_formulas": [{"formula": "LaAuGe", "space_group": "P6_3mc", "share_of_atoms": 0.36, "formation_energy_eV_per_atom": -0.977, "structure_is_from": "the Materials Project"}, {"formula": "La2Zn6Ge3", "space_group": "P-62m", "share_of_atoms": 0.293, "formation_energy_eV_per_atom": -0.513, "structure_is_from": "the Materials Project"}, {"formula": "LaAu4Zn9", "space_group": "I4/mcm", "share_of_atoms": 0.187, "formation_energy_eV_per_atom": -0.386, "structure_is_by_analogy": true}, {"formula": "LaAu2Zn9", "space_group": "I4_1/amd", "share_of_atoms": 0.16, "formation_energy_eV_per_atom": -0.356, "structure_is_from": "Alexandria"}], "energy_above_that_mixture_meV_per_atom": 21}, "notes_on_the_results": {"notes": ["The crystal lies 39 meV per atom above another structure of this formula, one built by analogy with a form of BaAuZn₂Ge, in space group I4mm. That structure has a formation energy of −0.649 eV per atom and 20.2 Å³ per atom, and is listed with 5 atoms in its primitive cell. On its own mesh of k-points, that structure's gap is zero in r²SCAN.", "No lower state came from starting with parallel or opposed spins."]}, "run_times": {"relaxation_and_ground_state": ["The learned potential PET-MAD, first guess at the structure, which DFT may not use (5 atoms): 16 s on 4 vCPUs (AMD EPYC).", "Our DFT code, r²SCAN single point, 9 runs: from 9 s (5 atoms, 432 k-points, light settings) to 34 s (10 atoms, 160 k-points, spin-polarised, light settings) on 4 vCPUs (Intel Xeon), summing to 2.8 min.", "Our DFT code, r²SCAN single point, 3 runs (10 atoms, spin-polarised, light settings): from 17 s (256 k-points) to 20 s (216 k-points) on 16 vCPUs (Intel Xeon), summing to 54 s.", "Our DFT code, r²SCAN relaxation (5 atoms, 432 k-points, 5 steps): 29 s on 4 vCPUs (Intel Xeon).", "Our DFT code, r²SCAN single point with band energies (5 atoms, 480 k-points, bands at 348 k-points): 27 s on 4 vCPUs (Intel Xeon).", "Our DFT code, r²SCAN single point with density of states (5 atoms, 243 k-points, 1,944-point k-mesh for the density of states): 22 s on 4 vCPUs (Intel Xeon).", "Our DFT code, r²SCAN+SOC single point with density of states (5 atoms, 243 k-points, 1,944-point k-mesh for the density of states): 36 s on 16 vCPUs (Intel Xeon).", "Together these used 42 vCPU-minutes."]}}